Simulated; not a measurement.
{"formula": "Y2Co5Ni12", "space_group": "R-3m", "property": "electric field gradients and quadrupole couplings", "method": {"name": "r²SCAN", "program": "our DFT code", "known_error": "In our tests on 74 crystals, none a known magnet or with a U, 83 quadrupole couplings lay typically 10% from the measured ones, but small ones can be far off, and in four salts with nearly degenerate d orbitals Fe's Mössbauer splittings were mostly 1.6 to 3 times too large."}, "notes": ["The gradients are for atoms at rest. Vzz is the tensor's principal value of largest size. A coupling is the size of eQVzz/h, for the isotope's tabulated quadrupole moment Q (Stone, IAEA, INDC(NDS)-0833, 2021). A site's number counts its element's sites in the structure's order.", "The gradients are those of the magnetic state, whose order, uneven filling of the orbitals or slight distortion can give a site a gradient or an asymmetry that the structure's symmetry forbids. Where it makes a site's atoms differ, the largest is given. An NQR line leaves out the hyperfine field of that order, which would split it.", "The remaining notes are on the crystal's structure and ground state.", "r²SCAN puts the magnetic metals Cr, Fe and Co too low in energy beside many of their compounds, so one that has been made can seem unstable, most of all where that element is among its competing phases.", "r²SCAN can give a metal moments that are too large, or that the real one lacks, and can choose the wrong order."], "caution": "Some of these results are doubtful; see the notes after them.", "values": {"sites": {"Y": {"Vzz_1e21_V_per_m2": 3.21, "asymmetry": 0.0}, "Co1": {"Vzz_1e21_V_per_m2": 2.19, "asymmetry": 0.0, "Vzz_axis": "along c (towards a neighbouring Co)", "isotope": "59Co", "quadrupole_coupling_size_MHz": 22.2, "highest_NQR_line_MHz": 4.77}, "Co2": {"Vzz_1e21_V_per_m2": 5.75, "asymmetry": 0.54, "Vzz_axis": "at 63° to its shortest bond (to Ni)", "isotope": "59Co", "quadrupole_coupling_size_MHz": 58.4, "highest_NQR_line_MHz": 12.1}, "Ni1": {"Vzz_1e21_V_per_m2": 1.43, "asymmetry": 0.61, "isotope": "61Ni", "quadrupole_coupling_size_MHz": 5.61, "highest_NQR_line_MHz": 2.97}, "Ni2": {"Vzz_1e21_V_per_m2": -1.54, "asymmetry": 0.98, "isotope": "61Ni", "quadrupole_coupling_size_MHz": 6.01, "highest_NQR_line_MHz": 3.46}}}, "structure": {"cell": {"a": 8.249, "c": 11.982}, "sites": [["Y", "6c", 0, 0, 0.3463], ["Co", "6c", 0, 0, 0.098], ["Co", "9d", 0.5, 0, 0.5], ["Ni", "18f", 0.2927, 0, 0], ["Ni", "18h", 0.164, 0.836, 0.18]], "relaxed_in": "r²SCAN", "starting_structure": "a calculated one from the Alexandria database"}, "ground_state": {"method": "r²SCAN", "program": "our DFT code", "energy_above_hull_meV_per_atom": 37, "magnetic_order": "ferromagnetic"}, "notes_on_the_results": {"notes": ["By Löwdin's projections, Co1's d orbitals hold 7.74 electrons, and dxy + dx²−y² − (dxz + dyz)/2 − dz² is −0.01, with z along the axis of Vzz; Co2's d orbitals hold 7.72 electrons, and dxy + dx²−y² − (dxz + dyz)/2 − dz² is +0.09, with z along the axis of Vzz. These counts move charge from anions to cations, so they compare only between sites with like neighbours, and to about 0.03 electron. A positive imbalance makes Vzz more positive, but uneven p orbitals, which aren't counted, often outweigh it.", "The gradient at Ni1 and Ni2 is less sure than the known error says. In our repeats of gradients over 0.3 × 10²¹ V/m² that passed our other checks, our DFT code's and VASP's sizes differed by over a quarter at 17 of 48 sites of Ni and 12 of 44 of Ir, against 4% of all others.", "At Y, Ni1 and Ni2, a coarser mesh of k-points may change the gradient by up to a quarter, or by 0.04 × 10²¹ V/m² where it is small.", "Where the asymmetry is near 1, Vzz's sign and axis say little."]}, "run_times": {"this_property": ["Our DFT code, r²SCAN single point with electric field gradients, 2 runs (19 atoms, spin-polarised): 2.1 min (500 k-points) and 2.7 min (832 k-points) on 16 vCPUs (Intel Xeon).", "Our DFT code, r²SCAN single point (19 atoms, 500 k-points, spin-polarised): 79 s on 16 vCPUs (Intel Xeon).", "Together these used 97 vCPU-minutes."]}}